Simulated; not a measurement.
{"formula": "BaLaCuTe2Se", "space_group": "Cmcm", "property": "Seebeck coefficient against doping and temperature", "of": {"carriers": "holes"}, "method": {"name": "Boltzmann equation at a constant relaxation time, on HSE06's bands with spin–orbit coupling, as our own script fitted them to its levels and r²SCAN's", "program": "The DFT code and BoltzTraP2 26.3.1", "known_error": "In our tests on 16 doped crystals with gaps under 1 eV in r²SCAN, it missed 66 measured coefficients by 20 μV/K in the median, and nine in ten by under 70. Our checks add no k-points between the lines that a note describes, so a value can occasionally be off by several times what they show, above all where many bands cross near an edge, as in a supercell."}, "notes": ["Each mass is that of one parabolic band with as many holes and the same conductivity or Seebeck coefficient.", "The values without an axis are for grains of all orientations side by side.", "While one sign of carrier conducts, the coefficient depends on how the relaxation time changes with energy, and not on its length. The second set of values has scattering in proportion to the density of states, which in doped crystals missed measurements by more, nearly always falling short, and sometimes had the wrong sign.", "The highest power factor is sought among the dopings of 10¹⁷ to 10²¹ per cm³ that give the coefficient the carriers' own sign, and leave the Fermi level within 0.5 eV of the gap.", "Doping only moves the Fermi level in the static crystal's bands, which is crude at 10²¹ per cm³. Phonon drag and polarons are left out, and whether the crystal can be so doped or so heated isn't calculated.", "The remaining notes are on the crystal's structure and ground state.", "r²SCAN+rVV10 puts Cu's and Ag's filled d levels too high, so such a compound's gap is typically 0.6 to 1.1 eV too narrow, and can close.", "With spin–orbit coupling a gap in r²SCAN+rVV10 is usually too narrow, so it needn't be nearer the real one than the gap without."], "values": {"net_doping_per_cm3": [1e+18, 1e+19, 1e+20, 1e+21], "seebeck_coefficient_microvolt_per_K": {"300 K": [458, 273, 128, 31], "600 K": [581, 385, 201, 63], "900 K": [638, 443, 251, 93]}, "seebeck_coefficient_with_scattering_by_density_of_states_microvolt_per_K": {"300 K": [355, 175, 74, 4], "600 K": [489, 296, 133, 10], "900 K": [552, 362, 178, 26]}, "seebeck_coefficient_by_axis_microvolt_per_K": {"a": {"300 K": [449, 264, 126, 32], "600 K": [579, 384, 203, 62], "900 K": [639, 444, 253, 91]}, "b": {"300 K": [476, 289, 135, 30], "600 K": [590, 394, 206, 60], "900 K": [642, 446, 252, 87]}, "c": {"300 K": [453, 268, 120, 32], "600 K": [564, 367, 182, 76], "900 K": [624, 430, 240, 120]}}, "conductivity_over_relaxation_time_1e18_per_ohm_m_s": {"300 K": [0.043, 0.42, 3.9, 29], "600 K": [0.038, 0.38, 3.7, 28], "900 K": [0.034, 0.34, 3.3, 25]}, "conductivity_over_relaxation_time_by_axis_1e18_per_ohm_m_s": {"a": {"300 K": [0.067, 0.64, 5.6, 46], "600 K": [0.057, 0.56, 5.4, 43], "900 K": [0.051, 0.51, 4.9, 38]}, "b": {"300 K": [0.041, 0.41, 4.3, 34], "600 K": [0.041, 0.41, 4.1, 32], "900 K": [0.038, 0.38, 3.7, 28]}, "c": {"300 K": [0.021, 0.2, 1.8, 8.7], "600 K": [0.017, 0.17, 1.6, 9.0], "900 K": [0.014, 0.14, 1.3, 9.1]}}, "undoped_seebeck_coefficient_microvolt_per_K": {"600 K": -219, "900 K": -174}, "undoped_seebeck_coefficient_with_scattering_by_density_of_states_microvolt_per_K": {"600 K": -632, "900 K": -497}, "undoped_seebeck_coefficient_by_axis_microvolt_per_K": {"a": {"600 K": -252, "900 K": -202}, "b": {"600 K": -70, "900 K": -49}, "c": {"600 K": -386, "900 K": -317}}, "undoped_conductivity_over_relaxation_time_1e18_per_ohm_m_s": {"600 K": 2.7e-05, "900 K": 0.0026}, "undoped_conductivity_over_relaxation_time_by_axis_1e18_per_ohm_m_s": {"a": {"600 K": 4.1e-05, "900 K": 0.004}, "b": {"600 K": 2.5e-05, "900 K": 0.0025}, "c": {"600 K": 1.4e-05, "900 K": 0.0014}}, "undoped_carriers_of_each_sign_per_cm3": {"600 K": 280000000000000.0, "900 K": 2.9e+16}, "fermi_level_below_the_valence_band_top_eV": {"300 K": [-0.06, 0.0, 0.09, 0.33], "600 K": [-0.2, -0.08, 0.06, 0.31], "900 K": [-0.37, -0.19, 0.01, 0.28]}, "conductivity_mass_in_electron_masses": {"300 K": [0.65, 0.68, 0.72, 0.96], "600 K": [0.73, 0.74, 0.76, 1.0], "900 K": [0.82, 0.82, 0.85, 1.1]}, "seebeck_mass_in_electron_masses": {"300 K": [0.76, 0.82, 1.1, 1.0], "600 K": [0.99, 1.0, 1.0, 1.1], "900 K": [1.0, 1.0, 1.1, 1.1]}, "highest_power_factor_over_relaxation_time_1e10_W_per_m_K2_s": {"300 K": 6.5, "600 K": 16, "900 K": 26}, "doping_at_that_power_factor_per_cm3": {"300 K": 1e+20, "600 K": 2e+20, "900 K": 4e+20}, "seebeck_coefficient_at_that_power_factor_microvolt_per_K": {"300 K": 113, "600 K": 146, "900 K": 156}, "gap_of_these_bands_eV": 1.22}, "structure": {"cell": {"a": 4.448, "b": 14.692, "c": 11.268}, "sites": [["Ba", "4c", 0, 0.272, 0.25], ["La", "4a", 0, 0, 0], ["Cu", "4c", 0, 0.5324, 0.25], ["Te", "8f", 0, 0.3542, 0.5698], ["Se", "4c", 0, 0.9379, 0.25]], "relaxed_in": "r²SCAN+rVV10", "starting_structure": "a calculated one from the Open Quantum Materials Database"}, "ground_state": {"method": "r²SCAN+rVV10", "program": "dft", "energy_above_hull_meV_per_atom": 7, "magnetic_order": "none"}, "notes_on_the_results": {"notes": ["The bands are r²SCAN's, corrected by a fit to HSE06's own levels at 48 k-points. Near the edges the fit misses a point that is left out of it by about 9 meV, on average.", "The bands have a gap of 1.22 eV, against a gap of 0.92 eV in r²SCAN with spin–orbit coupling. HSE06 places f bands only roughly, so these results would be unreliable if the narrow f bands of La lay near a band edge, which this calculation doesn't tell.", "Within 0.3 eV of their top, the valence bands have maxima at Γ (one valley), at Γ (one valley, 0.07 eV lower) and at Γ (one valley, 0.28 eV lower).", "The sums count the calculated bands' states within 1.2 eV of the band edges, with BoltzTraP2's limit on the Fermi function's argument (fd._FD_XMAX) set to 60. For the second set, our script finds the mean squared velocity at each energy in bins of 0.005 meV, on up to eight randomly shifted k-meshes.", "BoltzTraP2 interpolated the bands from 288 k-points that symmetry leaves distinct, and misses further points near the edges by about 1 meV. The crystal's lattice planes lie up to 11.3 Å apart, so each k-point near a band edge was put on a line of 12 across the zone, at right angles to those planes. As a check, the sums were repeated with lines of half as many, and with a Fourier series that is smoother from one line to the next, each time with other random shifts. That changes the given tables of Seebeck coefficients and conductivities by 3% or less, with a coefficient's size taken as at least 86 μV/K and at most 500.", "The undoped values hang on the gap, and the coefficient above all on the assumption that electrons and holes have the same relaxation time. At 600 and 900 K they hold only for a perfect crystal, since a real one's defects can outnumber so few carriers. At 300 K so few carriers cross the gap that they aren't given."]}, "run_times": {"this_property": ["r²SCAN single point, 2 runs (12 atoms): 14 s (24 k-points) and 28 s (120 k-points) on 4 vCPUs (AMD EPYC).", "r²SCAN single point with band energies (12 atoms, 24 k-points, bands at 62 k-points): 13 s on 16 vCPUs (AMD EPYC).", "r²SCAN single point with band energies, 2 runs (12 atoms, 24 k-points): 17 s (bands at 7 k-points) and 23 s (bands at 23 k-points) on 4 vCPUs (AMD EPYC).", "r²SCAN+SOC single point with band energies, 5 runs (12 atoms, 24 k-points): from 10 s (bands at 4 k-points) to 56 s (bands at 83 k-points) on 16 vCPUs (AMD EPYC), summing to 2.5 min.", "Gaussian-process model of a hybrid's correction to the bands, 4 runs: 1 to 2 s each on 4 vCPUs (Intel Xeon), summing to 5 s.", "HSE06+SOC single point with band energies, 4 runs (12 atoms, 12 k-points, light settings): from 83 s (bands at 9 k-points) to 3.0 min (bands at 12 k-points) on 32 vCPUs, summing to 7.7 min.", "r²SCAN+SOC single point with band energies, 2 runs (12 atoms, 24 k-points): 51 s (bands at 81 k-points) and 5.3 min (bands at 82 k-points) on 16 vCPUs (Intel Xeon).", "BoltzTraP2, band interpolation and Boltzmann transport, 3 runs (12 atoms, 9 bands): from 12 s to 15 s (both of those: 288 irreducible k-points) on 4 vCPUs (Intel Xeon), summing to 40 s.", "BoltzTraP2, band interpolation and search for valleys (12 atoms, 9 bands, 131 irreducible k-points): 4 s on 4 vCPUs (Intel Xeon).", "Together these used 6.6 vCPU-hours."]}}